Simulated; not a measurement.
{"formula": "HfMn2", "space_group": "P6_3/mmc", "property": "relaxed structure and ground state", "method": {"name": "r²SCAN+D3", "program": "dft", "in_general": "The crystal is relaxed with density functional theory in a plane-wave PAW code, using r²SCAN+D3, with spin. That is r²SCAN, a meta-GGA functional, with the D3(BJ) correction for dispersion forces. DFT starts from a learned potential's guess (PET-MAD or PET-OMat) where that lies near the starting structure, and from the starting structure too where the guess goes far. A few collinear magnetic orders are tried wherever a moment survives, and the relaxation keeps the starting symmetry unless such an order lowers it. All this is at 0 K, for perfectly ordered crystals, without zero-point energy, spin–orbit coupling or a Hubbard U. D3 adds an attraction between pairs of atoms, whose strength goes by their elements and their numbers of neighbours. It is used with Becke–Johnson damping and without its three-body term. D4 has one, but its pair terms differ too, since they depend on charges and have other fitted numbers. In the binding between layers, chains or molecules, that difference outweighed the triples in about half of 38 crystals that we compared. For some elements the pairs' strength can change abruptly with the number of neighbours, which put steps of up to 75 meV per atom in the energies of their measured crystals as we scaled the cells. Such steps turned up with Cr, Mn, Fe, Co, Ni, Ge, Mo, Tc, Ru, Pd, In, Sn, W, Re, Tl and Pb, though seldom with some of them.", "caveats": ["In our tests, without D3, r²SCAN made most magnetic metals' net moments too large, a few by over half. A weak moment can be several times too large, and even a large one may not be real."]}, "notes": ["In our tests, without D3, r²SCAN made most magnetic metals' net moments too large, a few by over half. A weak moment can be several times too large, and even a large one may not be real.", "The dispersion term of r²SCAN+D3 can change abruptly with an atom's number of neighbours. As we scaled measured crystals' cells, this put steps of up to 75 meV per atom in the energies of some with Mn. We didn't check this crystal or its elements' references for such a step. One could make its cell and energy wrong."], "caution": "Some of these results are doubtful; see the notes after them.", "structure": {"cell": {"a": 5.122, "c": 8.21}, "sites": [["Hf", "4f", "1/3", "2/3", 0.0679], ["Mn", "2a", 0, 0, 0], ["Mn", "6h", 0.8289, 0.6578, 0.25]], "relaxed_in": "r²SCAN+D3", "starting_structure": "a measured one from the Crystallography Open Database", "before_relaxation": {"space_group": "P6_3/mmc", "cell": {"a": 4.995, "c": 8.213}, "sites": [["Hf", "4f", "1/3", "2/3", 0.063], ["Mn", "2a", 0, 0, 0], ["Mn", "6h", 0.833, 0.666, 0.25]]}}, "values": {"volume_Å3_per_atom": 15.55, "density_g_per_cm3": 10.27, "formation_energy_eV_per_atom": -0.207, "band_gap_eV": 0.0, "magnetic_order": "antiferromagnetic", "net_spin_moment_μB_per_formula_unit": 0.0, "largest_atomic_spin_moment_μB": 3.1}, "measured": ["Measured at an unlisted temperature: a = 4.995 Å and c = 8.213 Å (Wernick and Haszko, Journal of Physics and Chemistry of Solids 18, 207, 1961; COD 1523075). The relaxed volume is 5.1% larger. In the measured cell, the relaxed fractional coordinates put every atom within 0.04 Å of its measured place."], "notes_on_the_results": {"notes": ["Relaxed HfMn₂: space group P6_3/mmc, 12 atoms in the primitive cell, 15.55 Å³ per atom, 10.27 g/cm³", "Neighbours: Hf has 12 Mn (6 at 2.97, 3 at 2.98 and 3 at 3.01 Å) and 4 Hf (1 at 2.99 and 3 at 3.16 Å). Mn1 has 6 Mn at 2.55 Å and 6 Hf at 3.01 Å [icosahedron]. Mn2 has 6 Mn (2 at 2.49, 2 at 2.55 and 2 at 2.63 Å) and 6 Hf (4 at 2.97 and 2 at 2.98 Å) [icosahedron].", "Formation energy: −0.207 eV per atom, from hcp Hf (space group P6_3/mmc) and antiferromagnetic δ-Mn (space group Im-3m, not its usual form).", "Magnetism: antiferromagnetic, with no net moment. Spins are opposed in 2/3 of the Mn2–Mn2 pairs at 2.49 Å and in all of the Mn1–Mn2 pairs at 2.55 Å. The moments within atomic spheres, whose radii are about 0.4 of each atom's shortest bond and so grow with it, are Hf ±0.21; Mn1 ±3.10; Mn2 ±3.02 and ±2.90 μB.", "This is the lowest state found from 41 collinear starts. On one structure close to the final one, rougher runs with fewer k-points give the states these energies in meV per Mn, by the share of pairs that are opposed: this order (2/3 of Mn2–Mn2 at 2.49 Å, all of Mn1–Mn2 at 2.55 Å and none of Mn2–Mn2 at 4.38 Å), −221; none of Mn2–Mn2 at 2.49 Å, all of Mn1–Mn2 at 2.55 Å and none of Mn2–Mn2 at 4.38 Å, −159; 2/3 of Mn2–Mn2 at 2.49 Å, 2/3 of Mn1–Mn2 at 2.55 Å and 2/3 of Mn2–Mn2 at 4.38 Å, −149; parallel on Mn1 and Mn2 with Hf opposed, 0. With each relaxed and with the full k-points, this state lies 205 meV per Mn below parallel spins. The list leaves out further states, from −142 up.", "By our own fit to the orders' energies, the couplings compete. So a non-collinear order, which this search leaves out, may be lower.", "This order strains the crystal by up to 1.3% and shifts atoms by up to 0.06 Å, which is averaged out in the structure above.", "Band gap (r²SCAN+D3): none, so it is a metal. The density of states at the Fermi level, averaged over about 0.1 eV, is 0.49 per eV per atom."], "on_the_method": {"caveats": ["By our own fit to the orders' energies, the couplings compete. So a non-collinear order, which this search leaves out, may be lower."]}}, "run_times": {"this_calculation": ["r²SCAN+D3 single point, 7 runs (12 atoms, spin-polarised): from 23 s (75 k-points) to 5.8 min (245 k-points, light settings) on 4 vCPUs, summing to 9.0 min.", "r²SCAN+D3 single point (24 atoms, 120 k-points, spin-polarised, light settings): 13 min on 16 vCPUs (Intel Xeon).", "r²SCAN+D3 single point (24 atoms, 160 k-points, spin-polarised, light settings): 8.1 min on 32 vCPUs (Intel Xeon).", "r²SCAN+D3 relaxation, 10 runs (spin-polarised): from 15 s (12 atoms, 320 k-points, 6 steps) to 68 s (12 atoms, 320 k-points, 8 steps) on 16 vCPUs, summing to 6.5 min.", "r²SCAN+D3 single point, 21 runs (12 atoms): from 9 s (245 k-points, light settings) to 5.8 min (196 k-points, spin-polarised, light settings) on 4 vCPUs, summing to 16 min.", "r²SCAN+D3 single point, 20 runs (spin-polarised): from 10 s (12 atoms, 245 k-points, light settings) to 91 s (24 atoms, 160 k-points, light settings) on 16 vCPUs, summing to 10 min.", "r²SCAN+D3 single point, with its SCF unconverged (24 atoms, 160 k-points, spin-polarised, light settings): 11 min on 16 vCPUs (Intel Xeon).", "r²SCAN+D3 single point with band energies (24 atoms, 224 k-points, bands at 135 k-points, spin-polarised): 1.7 min on 16 vCPUs (AMD EPYC).", "s-dftd3, D3 dispersion energies at several volumes (12 atoms): 1 s on 4 vCPUs (AMD EPYC).", "Together these used 17 vCPU-hours."]}}